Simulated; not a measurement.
{"title": "Si dissolved in RhAl", "series": ["Guests in RhAl, on the Al site", "Guests in RhAl, on the Rh site", "Si in intermetallic compounds, on a host atom's site"], "method": "Plane-wave PAW DFT in our DFT code, in a neutral periodic cell of the ideal crystal, of fixed size, at 0 K, with no zero-point energy or spin–orbit coupling. The learned potential PET-OMat-S 1.0 proposed starting structures, and gives none of the values. r²SCAN relaxed them with quicker settings: a 2×2×2 k-mesh, a smearing of 0.2 eV, coarser grids, larger cores for a host's late metals, and plane waves that fade out around 390 eV. r²SCAN's energies are single points at those structures, on a 8×8×8 mesh (interpolated from a coarser one) with that cutoff at 450 eV and a search for lower electronic and magnetic states, and are extrapolated from a smearing of 0.1 eV to none. PBEsol, RPBE and optB86b-vdW gave single points on the coarse mesh, with spin only where r²SCAN has moments and with those structures stretched to each one's own lattice, and take r²SCAN's correction for the mesh.", "definitions": "A solution energy is that of putting one guest atom in the crystal, and is positive where that costs energy. The guest comes from diamond-cubic Si. A removed host atom goes to a reservoir at either of two limits. Each is where the host meets that pure element (face-centred cubic Rh; face-centred cubic Al) or, if that comes first, where the other element's vacancies cost nothing. Each method has its own limits, which are named as in r²SCAN. These are outer bounds, which ignore antisites, the host's other compounds and any that the guest would form. A relaxation volume is by how much the defect would swell a free crystal, from the cell's pressure. The strain energy is roughly what that swelling would take off the solution energy, and hasn't been taken off. A route's highest saddle includes the making of any vacancy, and so is its activation energy in equilibrium, along its easiest direction. Routes and sites that aren't listed aren't compared, and may be lower.", "known_errors": "These solution energies haven't been checked against measurements. In compounds, activation energies were on average 51% off the measured ones, and 9 of 10 were too high. That misses our mark for the values. In tests, a final mesh 1.6 times as dense moved 9 solution energies by 0.03 eV on average (0.9% of their size, and 0.06 eV at most). Cells of twice the size moved 15 solution energies by 0.05 eV on average (1.4% of their size, and 0.19 eV at most). VASP in our DFT code's place moved 9 solution energies by 0.01 eV on average (0.3% of their size, and 0.03 eV at most).", "doubts": ["Some of these results are doubtful; see the notes after them."], "host": {"name": "RhAl", "structure": "CsCl type", "space_group": "Pm-3m (221)", "r²SCAN lattice constants, Å": [2.979, 2.979, 2.979], "r²SCAN bulk modulus, GPa": 213, "supercell": "108 sites, at least 12.64 Å from their images", "formation energy, eV per atom": {"r²SCAN": -1.16, "PBEsol": -1.09, "RPBE": -1.06, "optB86b-vdW": -1.07}, "r²SCAN mean Bader charges, e": {"Rh": -2.15, "Al": 2.15}, "r²SCAN chemical potentials, in eV from the pure elements'": {"Rh-rich (where Al vacancies cost nothing)": {"Rh": -0.2, "Al": -2.13}, "Al-rich (where Rh vacancies cost nothing)": {"Rh": -1.98, "Al": -0.34}}}, "sites": {"on the Rh site": {"solution energy, eV": {"against pure Rh": {"r²SCAN": 3.84, "PBEsol": 3.37, "RPBE": 3.39, "optB86b-vdW": 3.49}, "Rh-rich (where Al vacancies cost nothing)": {"r²SCAN": 3.63, "PBEsol": 3.37, "RPBE": 3.15, "optB86b-vdW": 3.38}, "Al-rich (where Rh vacancies cost nothing)": {"r²SCAN": 1.85, "PBEsol": 1.43, "RPBE": 1.57, "optB86b-vdW": 1.64}}, "agreement": "r²SCAN, PBEsol, RPBE and optB86b-vdW put its value against pure Rh from 3.37 to 3.84 eV, a spread of 12% of r²SCAN's value.", "in r²SCAN": {"guest's nearest atoms' distances, Å": {"Al": [2.61, 2.61, 2.61, 2.61, 2.61, 2.61, 2.62, 2.62], "Rh": [2.96, 2.96, 2.98, 2.98, 2.98, 2.99]}, "guest's Bader charge, e": -1.29, "guest's Bader volume, Å³": 19.1, "guest's moment, μB": 0.0, "relaxation volume, Å³": 3.5, "those distances in the perfect crystal, Å": {"Al": [2.58, 2.58, 2.58, 2.58, 2.58, 2.58, 2.58, 2.58], "Rh": [2.98, 2.98, 2.98, 2.98, 2.98, 2.98]}, "guest's distance from the site, Å": 0.01, "largest move of a host atom, Å": 0.04, "strain energy of the fixed cell, eV": 0.01, "atoms around the guest (x y z from it, Å)": "Al -1.50 -1.50 -1.51; Al -1.50 -1.50 1.51; Al 1.52 -1.50 -1.51; Al 1.51 -1.50 1.51; Al -1.50 1.52 -1.51; Al -1.50 1.52 1.51; Al 1.51 1.51 -1.50; Al 1.51 1.51 1.51; Rh 0.01 -2.96 0.00; Rh -2.96 0.01 0.00; Rh 0.01 0.01 -2.98; Rh 2.98 0.01 0.00; Rh 0.01 0.01 2.98; Rh 0.01 2.99 0.00"}}, "on the Al site": {"solution energy, eV": {"against pure Al": {"r²SCAN": 1.13, "PBEsol": 0.8, "RPBE": 1.01, "optB86b-vdW": 1.04}, "Rh-rich (where Al vacancies cost nothing)": {"r²SCAN": -1.0, "PBEsol": -1.38, "RPBE": -0.88, "optB86b-vdW": -0.98}, "Al-rich (where Rh vacancies cost nothing)": {"r²SCAN": 0.78, "PBEsol": 0.56, "RPBE": 0.7, "optB86b-vdW": 0.75}}, "agreement": "r²SCAN, PBEsol, RPBE and optB86b-vdW put its value against pure Al from 0.80 to 1.13 eV, a spread of 29% of r²SCAN's value.", "in r²SCAN": {"guest's nearest atoms' distances, Å": {"Rh": [2.53, 2.53, 2.53, 2.53, 2.53, 2.53, 2.53, 2.53], "Al": [3.0, 3.0, 3.0, 3.0, 3.0, 3.0]}, "guest's Bader charge, e": 0.71, "guest's Bader volume, Å³": 10.5, "guest's moment, μB": 0.0, "relaxation volume, Å³": -1.1, "those distances in the perfect crystal, Å": {"Rh": [2.58, 2.58, 2.58, 2.58, 2.58, 2.58, 2.58, 2.58], "Al": [2.98, 2.98, 2.98, 2.98, 2.98, 2.98]}, "guest's distance from the site, Å": 0.0, "largest move of a host atom, Å": 0.05, "strain energy of the fixed cell, eV": 0.0, "atoms around the guest (x y z from it, Å)": "Rh -1.46 1.46 1.46; Rh 1.46 1.46 -1.46; Rh 1.46 -1.46 -1.46; Rh -1.46 1.46 -1.46; Rh 1.46 -1.46 1.46; Rh -1.46 -1.46 -1.46; Rh -1.46 -1.46 1.46; Rh 1.46 1.46 1.46; Al 0.00 3.00 0.00; Al 3.00 0.00 0.00; Al 0.00 0.00 3.00; Al 0.00 0.00 -3.00; Al -3.00 0.00 0.00; Al 0.00 -3.00 0.00"}}}, "compared": {"Rh-rich (where Al vacancies cost nothing)": {"lowest of these sites": {"r²SCAN": "Al site", "PBEsol": "Al site", "RPBE": "Al site", "optB86b-vdW": "Al site"}, "each route's highest saddle over the guest on its lowest site, or in a pair with a vacancy where that lies lower, eV": {"by Rh vacancies": {"r²SCAN": 9.52, "PBEsol": 9.7, "RPBE": 8.43, "optB86b-vdW": 9.09}, "by Al vacancies": {"r²SCAN": 2.32, "PBEsol": 2.24, "RPBE": 2.04, "optB86b-vdW": 2.08}}, "such a pair's depth under the lowest site, with its vacancy paid for and with no clusters, eV": {"on Al sites": {"r²SCAN": 0.33, "PBEsol": 0.25, "RPBE": 0.28, "optB86b-vdW": 0.29}}, "lowest of these routes": {"r²SCAN": "by Al vacancies", "PBEsol": "by Al vacancies", "RPBE": "by Al vacancies", "optB86b-vdW": "by Al vacancies"}}, "Al-rich (where Rh vacancies cost nothing)": {"lowest of these sites": {"r²SCAN": "Al site", "PBEsol": "Al site", "RPBE": "Al site", "optB86b-vdW": "Al site"}, "each route's highest saddle over the guest on its lowest site, eV": {"by Rh vacancies": {"r²SCAN": 3.85, "PBEsol": 3.65, "RPBE": 3.39, "optB86b-vdW": 3.61}, "by Al vacancies": {"r²SCAN": 3.78, "PBEsol": 3.92, "RPBE": 3.34, "optB86b-vdW": 3.52}}, "lowest of these routes": {"r²SCAN": "by Al vacancies", "PBEsol": "by Rh vacancies", "RPBE": "by Al vacancies", "optB86b-vdW": "by Al vacancies"}}}, "notes_on_the_results": {"doubts": ["The route by Rh vacancies has doubts, which its own record lists."]}, "run_times": ["r²SCAN relaxation of the perfect supercell, in our DFT code (108 atoms): 87 s on 16 vCPUs (AMD EPYC).", "r²SCAN single points at the full cutoff, on the fine mesh with a search for lower electronic states, and on the coarse mesh, in our DFT code, 3 runs (108 atoms): 42 to 49 s each on one H100.", "single points in PBEsol, RPBE, optB86b-vdW, in our DFT code, 3 runs (108 atoms): 9 to 13 s each on one H100.", "relaxations of a reference crystal or molecule in each functional, in our DFT code, 8 runs (1 to 8 atoms): 5 to 16 s each on 8 vCPUs (AMD EPYC).", "a search for single sites' forms with the learned potential PET-OMat-S 1.0, which only proposes structures, 2 runs (108 atoms): 44 to 47 s each on 4 vCPUs (AMD EPYC).", "r²SCAN relaxations of one site, in our DFT code, 2 runs (108 atoms): 35 to 51 s each on 8 vCPUs (AMD EPYC 9755)."]}